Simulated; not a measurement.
{"series": "The slip by 1/3[-1 -1 2 3] on (1 1 -2 2) in hcp crystals", "what_changes": "the crystal", "about": "These values are gathered from the members' own records, and the series may have further members that aren't given here. A pair of members is compared in the methods that have both. The methods disagree on it if two put it in opposite orders, each by more than any stated margin, and it's otherwise too close to tell if one is within that margin. Signs are counted likewise. A percentage is null where the mean size is within the margin. Agreement between methods doesn't show that they're right.", "quantities": [{"quantity": "the highest energy on the straight path, in mJ/m²", "methods_and_checks": [{"for": ["Be", "Mg", "Sc", "Ti", "Zn", "Y", "Zr", "Ru", "Cd", "Hf", "Re", "Os"], "about": "r²SCAN relaxed a member in the DFT code, with plane waves and PAW, and any other functional is a single point on that structure, scaled to its own volume but for HSE06 and TASK. The energy of slip hasn't been checked against measurements."}, {"for": ["Co"], "about": "The energy of slip hasn't been checked against measurements."}], "members": [{"member": "Be", "r2SCAN": 2129.0, "PBEsol": 2028.0, "RPBE": 1866.0, "LDA": 2140.0}, {"member": "Mg", "r2SCAN": 626.0, "PBEsol": 544.0, "RPBE": 497.0, "LDA": 551.0}, {"member": "Sc", "r2SCAN": 856.0, "PBEsol": 867.0, "RPBE": 811.0, "LDA": 862.0}, {"member": "Ti", "note": "r²SCAN gave atoms moments of up to 0.74 μB, though the host isn't a magnet. It tends to overstate metals' magnetism.", "r2SCAN": 1205.0, "PBEsol": 1147.0, "RPBE": 1082.0, "LDA": 1122.0}, {"member": "Co"}, {"member": "Zn", "r2SCAN": 643.0, "PBEsol": 651.0, "RPBE": 455.0, "LDA": 686.0}, {"member": "Y", "r2SCAN": 686.0, "PBEsol": 704.0, "RPBE": 665.0, "LDA": 703.0}, {"member": "Zr", "r2SCAN": 1043.0, "PBEsol": 1020.0, "RPBE": 960.0, "LDA": 1009.0}, {"member": "Ru", "r2SCAN": 2467.0, "PBEsol": 2644.0, "RPBE": 2259.0, "LDA": 2713.0}, {"member": "Cd", "r2SCAN": 424.0, "PBEsol": 466.0, "RPBE": 264.0, "LDA": 505.0}, {"member": "Hf", "r2SCAN": 1318.0, "PBEsol": 1245.0, "RPBE": 1174.0, "LDA": 1225.0}, {"member": "Re", "r2SCAN": 2969.0, "PBEsol": 3056.0, "RPBE": 2763.0, "LDA": 3068.0}, {"member": "Os", "r2SCAN": 3229.0, "PBEsol": 3365.0, "RPBE": 2975.0, "LDA": 3403.0}]}, {"quantity": "the highest energy on the path that relaxes sideways, in mJ/m²", "methods_and_checks": [{"for": ["Be", "Mg", "Sc", "Ti", "Zn", "Y", "Zr", "Ru", "Cd", "Hf", "Re", "Os"], "about": "r²SCAN relaxed a member in the DFT code, with plane waves and PAW, and any other functional is a single point on that structure, scaled to its own volume but for HSE06 and TASK. The energy of slip hasn't been checked against measurements."}, {"for": ["Co"], "about": "The energy of slip hasn't been checked against measurements."}], "members": [{"member": "Be", "r2SCAN": 1932.0, "PBEsol": 1850.0, "RPBE": 1714.0, "LDA": 1958.0}, {"member": "Mg", "r2SCAN": 476.0, "PBEsol": 411.0, "RPBE": 378.0, "LDA": 417.0}, {"member": "Sc", "r2SCAN": 668.0, "PBEsol": 683.0, "RPBE": 643.0, "LDA": 677.0}, {"member": "Ti", "note": "r²SCAN gave atoms moments of up to 0.74 μB, though the host isn't a magnet. It tends to overstate metals' magnetism.", "r2SCAN": 875.0, "PBEsol": 830.0, "RPBE": 793.0, "LDA": 803.0}, {"member": "Co"}, {"member": "Zn", "r2SCAN": 537.0, "PBEsol": 516.0, "RPBE": 365.0, "LDA": 551.0}, {"member": "Y", "r2SCAN": 536.0, "PBEsol": 547.0, "RPBE": 532.0, "LDA": 534.0}, {"member": "Zr", "r2SCAN": 764.0, "PBEsol": 739.0, "RPBE": 705.0, "LDA": 722.0}, {"member": "Ru", "r2SCAN": 2232.0, "PBEsol": 2375.0, "RPBE": 2045.0, "LDA": 2433.0}, {"member": "Cd", "r2SCAN": 332.0, "PBEsol": 337.0, "RPBE": 187.0, "LDA": 373.0}, {"member": "Hf", "r2SCAN": 998.0, "PBEsol": 935.0, "RPBE": 893.0, "LDA": 912.0}, {"member": "Re", "r2SCAN": 2139.0, "PBEsol": 2278.0, "RPBE": 2045.0, "LDA": 2305.0}, {"member": "Os", "r2SCAN": 2938.0, "PBEsol": 3038.0, "RPBE": 2705.0, "LDA": 3069.0}]}]}